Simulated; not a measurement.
{"property": "core-level binding energies and their shifts (XPS)", "surface": "β-Si₃N₄(0001) with 6.0 NH₂ and 6.0 NH per nm²", "species": "InCl3 (indium trichloride), adsorbed whole. Its In is bonded to 1 N of the surface.", "structure_from": "r²SCAN+rVV10 in our DFT code relaxed it, after a search with a learned potential. It's the lowest structure found in which the adsorbate stays whole, and its reactions, which may lead lower, weren't searched for. In that functional it lies at -2.03 eV from the clean slab and the free adsorbate.", "series": ["Core levels after adsorption of the compounds MCl3 on β-Si₃N₄(0001) with 6.0 NH₂ and 6.0 NH per nm², changing the central atom M", "Core levels after adsorption of InCl3 on the metals, nitrides and oxides that meet in selective deposition, changing the surface"], "slab": "The slab was cut from the bulk crystal, with five atomic planes. Its lowest layers are held at the bulk's places, and their cut bonds are capped with H. Its top was annealed with the learned potential PET-MAD-S 1.6, and r²SCAN+rVV10 then chose among several forms. Here its cell has 45 Si, 69 N, 45 H, In and 3 Cl in all, on 1.50 nm², which makes 0.67 of the added species per nm². The crystal's own narrow channels run straight through the slab, to its held back.", "definition": "A binding energy is the energy that takes one electron out of that atom's core shell, with the other electrons relaxed and the nuclei held, as in the main line of an X-ray photoelectron spectrum (XPS). It counts from the clean face's vacuum level, with the substrate's own lines held where they are on the clean face, as spectra are aligned in practice. A measured spectrum counts from the sample's Fermi level, and so lies several eV lower, so it's the distances between the lines here, the substrate's included, that compare with one. A shift is this line less the other, so that a positive one is a higher binding energy. Its initial-state part is the change in the depth of the shell's Kohn–Sham level without a hole, and its final-state part is the rest, which is negative where the hole is better screened. Satellites, multiplets and vibrations are left out.", "method": "Plane-wave PAW DFT in VASP 6.6.1, in r²SCAN, HSE06 and PBEsol, all on that one structure, with a cutoff of 450 eV, real-space projectors, Gaussian smearing of 0.05 eV, the Γ point, and the Coulomb kernel cut off across the vacuum. The PAW files are Si_GW, N_GW, H, In_d and Cl_GW. Each energy is the difference of two self-consistent total energies, with and without the hole (ΔSCF). The hole is spherical and has no spin, and the rest of the core is frozen. The runs have no spin. The electron leaves the slab. Our own classical correction turns the thin slab, with a hole in every cell, into a thick solid with one hole. It treats the hole as a charge in a layered dielectric (after Komsa and Pasquarello, Phys. Rev. Lett. 110, 095505, 2013), whose permittivity is the slab's own answer to a field in r²SCAN. With a hole the bands' fillings are held, with few or no empty bands, so VASP's warnings of too few bands and of their order are expected. The energy is minimised until a step gains under 3 meV, or for at most 16 steps (twice, if those still gain over 30), in PBEsol from the ground state's orbitals, and then in each other functional from the last one's. That aims at the state which grows out of the ground state, though where the hole pulls an empty level down, electrons can drift into it. Charges are Bader's, from critic2, and count the hole's own. They're only a rough guide to a shift, since a hole makes its atom's basin swell, and the border between two atoms of one element moves easily. So a species' gain of Bader electrons overstates what the hole draws from the slab, most of all where its atom is bonded to the surface. A bond here is a distance within about 0.4 Å of the sum of two covalent radii.", "scale": "The calculation gives only differences, so each functional is made to match one measured line of each element, which no shift depends on: In 3d5/2 at 443.9 eV from the Fermi level in indium (as given by the X-Ray Data Booklet), with HSE06 made to match r²SCAN on InMe3 gas instead; Cl 2p3/2 at 207.39 eV in HCl gas (as given by Beach, 1985); N 1s at 405.52 eV in NH3 gas (as given by Jana and Herbert, 2023); Si 2p3/2 at 107.1 eV in SiH4 gas (our estimate from the 107.3 eV that Ozaki et al., 2016 give for Si 2p, which we take for the doublet's centre). ", "known_errors": "Our lab check was on OH, water and small molecules on oxides, half of them on TiO₂. r²SCAN missed 14 measured shifts between two lines of one element in one sample by 0.30 eV on average, or 11% of their mean size (HSE06 by 0.31 eV and PBEsol by 0.29 eV), and by 1.1 at most, and had the right sign in 14 of the 14 of 0.2 eV or more. It missed 4 distances between lines of unlike elements by 0.34 eV on average, or 0.16% (HSE06 by 0.26 eV and PBEsol by 0.53 eV), and by 0.5 at most. That met our own marks. It had no case like this one, with such a species on this sort of substrate, so these values' errors may be larger. The scale of In is set in a metallic crystal, and carries over to other materials less well. On such scales r²SCAN's binding energies of gases were off from measurements by -0.1 to +0.1 eV for Sn, -1.2 to -0.3 eV for Ti, -1.1 to -0.3 eV for Cr, +0.3 to +0.4 eV for Fe and +0.2 to +0.9 eV for Co (at most 0.3%), and no other element was tested. A distance between such a line and another element's has that error too, and shifts between like compounds should be surer. On the molecules by which we chose the PAW files, r²SCAN's shifts differed on average from those of all-electron PySCF, whose whole core relaxes, by 0.04 eV for In (2%; 3 molecules; 0.08 eV in the final-state part alone), 0.09 eV for Cl (3%; 7 molecules; 0.03 eV in the final-state part alone), 0.04 eV for N (1%; 8 molecules; 0.02 eV in the final-state part alone) and 0.18 eV for Si (7%; 6 molecules; 0.11 eV in the final-state part alone). In tests on a few insulators and semiconductors, a line moved by 0.03 eV on average and 0.16 at most with the holes twice as far apart, at the same coverage (21 holes, in PBEsol); by 0.03 eV on average and 0.10 at most with a thicker slab (9 holes, in PBEsol); by 0.01 eV on average and 0.08 at most with a finer k-mesh (15 holes, in PBEsol); by 0.03 eV on average and 0.13 at most with a cutoff of 600 eV and exact projectors (9 holes, in r²SCAN). Between our thin slabs of one compound, the distance of the substrate's own lines from each other varies by up to about 0.4 eV (0.7 in SrTiO₃). No shift of a surface species from a free molecule was checked against measurements, and such a one also has the error of the face's vacuum level. The lines are for this coverage, and include the field of the species in the other cells. In three PBEsol tests outside metals, a quarter of the coverage moved a line by 0.14 to 0.37 eV, or 14 to 27% of the species' change to the vacuum level. A line also depends on its structure: bonds 0.02 Å shorter moved one molecule's Hf 4f by 0.22 eV.", "substrate": {"about": "Its own lines are of a hole on one atom near the clean slab's middle, which is only 4 Å under its outermost atoms, moved by their initial-state shifts to the mean of that element's atoms there.", "binding_energy_eV": {"Si 2p3/2": {"r²SCAN": 104.67, "HSE06": 104.68, "PBEsol": 104.55}, "N 1s": {"r²SCAN": 400.42, "HSE06": 400.44, "PBEsol": 400.55}}, "standard_deviation_of_those_atoms'_levels_in_r²SCAN_eV": {"Si": 0.05, "N": 0.1}, "electronic_permittivity_in_the_slab's_middle_in_r²SCAN": 4.1, "change_of_the_vacuum_level_from_the_clean_face's_in_r²SCAN_eV": 1.42}, "lines": [{"line": "In 3d5/2", "atom": "In1", "which_is": "In in InCl3, bonded to 3 Cl, and to N of the surface", "atoms_like_it_with_itself": 1, "bond_lengths_ang": {"Cl": [2.35, 2.36, 2.36], "surface N": [2.18]}, "height_over_the_clean_face's_outermost_heavy_atom_ang": 2.1, "binding_energy_eV": {"r²SCAN": 449.72, "HSE06": 449.76, "PBEsol": 449.59}, "shifts": [{"from": "free InCl3's In bonded to 3 Cl", "eV": {"r²SCAN": -3.57, "HSE06": -3.58, "PBEsol": -3.57}, "initial-state_part_in_r²SCAN_eV": -2.46, "final-state_part_in_r²SCAN_eV": -1.11}], "in_r²SCAN": {"bader_charge_without_and_with_the_hole_e": [1.65, 2.02], "species'_gain_of_bader_electrons_with_the_hole": 0.19, "correction_for_the_hole's_images_already_included_eV": 2.41}}, {"line": "Cl 2p3/2", "atom": "Cl2", "which_is": "Cl in InCl3, bonded to In", "atoms_like_it_with_itself": 3, "bond_lengths_ang": {"In": [2.36]}, "height_over_the_clean_face's_outermost_heavy_atom_ang": 2.7, "binding_energy_eV": {"r²SCAN": 202.92, "HSE06": 202.9, "PBEsol": 202.93}, "shifts": [{"from": "free InCl3's Cl bonded to In", "eV": {"r²SCAN": -3.0, "HSE06": -3.02, "PBEsol": -3.03}, "initial-state_part_in_r²SCAN_eV": -2.09, "final-state_part_in_r²SCAN_eV": -0.91}], "in_r²SCAN": {"bader_charge_without_and_with_the_hole_e": [-0.63, 0.09], "species'_gain_of_bader_electrons_with_the_hole": 0.13, "range_of_the_like_atoms'_initial-state_shifts_from_this_one_eV": [-0.07, 0.1], "correction_for_the_hole's_images_already_included_eV": 2.47}}, {"line": "N 1s", "atom": "N3", "which_is": "surface N bonded to 2 H and Si, and to In of the species", "atoms_like_it_with_itself": 1, "bond_lengths_ang": {"H": [1.02, 1.04], "Si": [1.79], "species In": [2.18]}, "hydrogen_bonds": ["donated to N, 2.33 Å from the H", "donated to N, 1.85 Å from the H"], "height_over_the_clean_face's_outermost_heavy_atom_ang": -0.1, "binding_energy_eV": {"r²SCAN": 402.86, "HSE06": 402.91, "PBEsol": 402.82}, "shifts": [{"from": "the substrate's own line", "eV": {"r²SCAN": 2.44, "HSE06": 2.47, "PBEsol": 2.27}, "initial-state_part_in_r²SCAN_eV": 2.02, "final-state_part_in_r²SCAN_eV": 0.42}], "in_r²SCAN": {"bader_charge_without_and_with_the_hole_e": [-1.63, -1.45], "correction_for_the_hole's_images_already_included_eV": 2.16}}], "agreement_of_the_functionals": {"shifts_whose_sign_they_agree_on": 3, "shifts_whose_sign_they_disagree_on": 0, "their_mean_span": "0.08 eV, or 3% of the shifts' mean size"}, "clean_face's_top_atoms'_binding_energies_in_r²SCAN_eV": ["N bonded to 2 H and Si, 0.0 Å deep: 402.16", "N bonded to H and 2 Si, 1.5 Å deep: 400.95", "N bonded to 3 Si, 1.2 Å deep: 400.59", "N bonded to 3 Si, 2.9 Å deep: 400.64"], "structure": {"about": "In Å, with z along the outward normal. The atoms with lines are numbered, and the rest of the species and the slab's nearest atoms follow.", "cell_ang": [[13.158, 0.0, 0.0], [-6.579, 11.395, 0.0], [0.0, 0.0, 22.0]], "atoms": ["In1 0.00 0.00 0.00", "Cl2 -2.01 1.08 0.61", "N3 0.04 0.41 -2.14", "Cl 1.94 1.16 0.67", "Cl 0.03 -2.31 0.38", "H -0.48 1.29 -2.20", "H 1.01 0.69 -2.39", "Si -0.54 -0.55 -3.54", "H -3.75 0.39 -1.21", "H -2.14 -2.65 -1.24", "N 2.02 1.68 -3.57", "H 1.63 -2.63 -1.86", "H 1.74 2.45 -2.96", "N -2.22 -0.76 -3.33", "N 0.01 0.25 -4.97", "N 0.18 -2.09 -3.55", "H 4.11 1.11 -1.22", "H -2.08 2.51 -2.73", "N -2.24 1.97 -3.57", "H -0.25 -2.72 -2.87", "Si 1.02 1.66 -4.97", "H 2.79 -3.65 -1.23", "H 2.76 3.94 -1.26", "N -2.30 -3.17 -2.08", "N 2.34 -3.32 -2.08", "N -4.25 0.56 -2.07", "Si -3.28 0.61 -3.48"]}, "run_times": ["the ground state of a slab in VASP, in PBEsol and then r²SCAN and then HSE06, with its answer to a field (163 atoms): 1,789 s on 16 vCPUs (AMD EPYC).", "a core hole of a slab in VASP, in PBEsol and then r²SCAN and then HSE06, 3 runs (163 atoms): 810 to 1,291 s each on 16 vCPUs (AMD EPYC, Intel Xeon)."]}